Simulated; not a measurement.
{"formula": "Zr2InC", "space_group": "P6_3/mmc", "property": "the elastic constants, and the bulk, shear and Young's moduli", "method": {"name": "small strains, starting from the crystal as relaxed in LAK", "program": "VASP 6.6.1", "run_in": "LAK", "as_run": ["VASP strained the relaxed crystal, in LAK."], "in_general": "The cell is strained slightly along each independent direction, its atoms are relaxed, and the elastic constants are read from the stresses, in the ground state's own method and magnetic order. The moduli are Hill's means for a dense polycrystal at 0 K. They say how a perfect crystal gives at first, and nothing of when it yields or breaks. Our DFT code, VASP or ABINIT gives the forces and stresses, and our own scripts fit the constants to them. Outside our DFT code they also relax the atoms, and they correct VASP's stress for its cutoff."}, "notes": ["VASP strained the relaxed crystal, in LAK."], "structure": {"cell": {"a": 3.397, "c": 15.277}, "sites": [["Zr", "4f", "1/3", "2/3", 0.5814], ["In", "2c", "1/3", "2/3", 0.25], ["C", "2a", 0, 0, 0]], "relaxed_in": "LAK", "starting_structure": "a calculated one from the Materials Project"}, "values": {"bulk_modulus_in_GPa": 119, "shear_modulus_in_GPa": 87, "Young's_modulus_in_GPa": 209}, "notes_on_the_results": {"notes": ["Elastic constants in GPa (atoms relaxed under strains of about 2%, x along a and y in the plane of a and b): C₁₁ = 254, C₁₂ = 60.2, C₁₃ = 54.6, C₃₃ = 223, C₄₄ = 76.1.", "A polycrystal, by Hill's mean: bulk modulus 119 GPa, shear modulus 86.8 GPa, Young's modulus 209 GPa, Poisson's ratio 0.21."]}, "run_times": {"this_calculation": ["The learned potential PET-OMat, finite-difference Hessian to precondition DFT's relaxation, 4 runs (8 atoms): 11 to 12 s each on 4 vCPUs (AMD EPYC), summing to 46 s.", "VASP, LAK relaxation in a fixed cell for the elastic constants, 2 runs (8 atoms, 2,000 k-points, 3 steps): 7.9 to 14 min each on 16 vCPUs.", "VASP, LAK relaxation in a fixed cell for the elastic constants, 2 runs (8 atoms, 2,000 k-points): 47 min (5 steps) and 67 min (7 steps) on 32 vCPUs.", "Together these used 67 vCPU-hours."]}}